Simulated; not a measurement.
{"material": "A free film of rock salt (Fm-3m) MgO with (100) faces, 4 layers of cations thick, at its crystal's own lattice, bare", "series": ["A free film of rock salt (Fm-3m) MgO with (100) faces, at its crystal's own lattice, bare. What changes is the thickness.", "A free film of a compound in the phase rock salt (Fm-3m) with (100) faces, 4 layers of cations thick, at its crystal's own lattice, bare. What changes is the compound."], "method": "Plane-wave PAW DFT in VASP 6.6.1, with static nuclei and a 600 eV cutoff, on a neutral periodic film of Mg4O4 with 14 Å of vacuum and a dipole correction. It was cut from the crystal's r²SCAN+rVV10 structure (indexed on a cell of 4.187, 4.187 and 4.187 Å at 90.0°, 90.0° and 90.0°), with a face of 2.961 × 2.961 Å at 90.0°. Energies are on a 3×5 k-mesh that is shifted off Γ. Levels are on a 6×6 one with Γ, which can miss a band's edge, and so are HSE06's energies, as differences from r²SCAN+rVV10's. One-shot HSE06 is HSE06's energy and levels on r²SCAN+rVV10's orbitals, without self-consistency. There is no vibrational energy, substrate or electrode. The learned potential PET-MAD, with an electrostatic term of ours, relaxed 114 arrangements of a face on 1 cut between the layers of cations, with the inside held, and then 10 whole films. With its steps, r²SCAN+rVV10 relaxed 1 structure. No larger cell was searched, and no other phase unless the film fell into it. Every atom was free, with no symmetry. The other functionals' values are single points on that structure and on its crystal's. Quantum ESPRESSO's are from its version 7.5, on PseudoDojo's norm-conserving files at 90 Ry. By our own marks, a film keeps its phase if at most a twentieth of its middle layers' bonds break, as few are new, and as vectors they lie within 0.35 Å of the crystal's on average. A bond that moves by over 1.2 Å counts as broken.", "known_errors": ["r²SCAN+rVV10's bare surface energies, as means over Wulff shapes, against 17 measured on oxides, nearly all by calorimetry on powders: 28% off on average (our mark is 25%), and 7 are too large in size; the changes between them are 79% off (mark 50%), and 37 of 49 go the right way. This missed our marks. The measurements disagree too: monoclinic ZrO2 has 3.45 J/m² by its heat of solution (Radha et al., 2009), and 1.93 by that of adsorbing water (Drazin and Castro, 2015).", "r²SCAN+rVV10's shifts of the outer atoms, against 18 from diffraction on TiO2, Al2O3, MgO and ZnO: 64% off on average (our mark is 40%), and 12 are too large in size; 16 of 18 have the right sign. This missed our marks.", "The crystals' ionisation energies in HSE06, one-shot or self-consistent, against 9 from photoemission on oxides and GaN: 7% off on average (our mark is 10%), and 3 are too large in size; the changes between them are 71% off (mark 50%), and 24 of 27 go the right way. This missed our marks.", "A search with twice the effort, from another seed, found a lower form, by over 0.02 J/m², in 0 of 40 bare films that keep their phase. The largest gain was 0.00 J/m², or 0% of their mean surface energy.", "The records give the forms so found, but a film with no such start may have missed as much.", "In PBEsol, Quantum ESPRESSO's energies for each area differ from VASP's by 1.1% on average, in 82 of our bare films.", "On average over the 12 of our bare MgO films that had both, one-shot HSE06 differs from self-consistent HSE06 by 0.3% in the energy for each area, +0.18 eV (+3.1%) in the ionisation energy and +0.05 eV (+1.3%) in the gap."], "thickness_at_the_crystal's_density_nm": 0.84, "r²SCAN+rVV10_phase": "Of the 12 bonds that its middle has as cut, it has broken 0, and it has made 0 new. As vectors they lie 0.01 Å from the crystal's. The coordination there is 6.0. So it keeps its phase.", "energies": {"about": "The film's energy over that of its crystal, for the area of its two faces, so it's their mean.", "surface_energy_J_per_m2": {"r²SCAN+rVV10": 1.279, "r²SCAN": 1.096, "PBEsol": 0.999, "LDA": 1.196, "one-shot HSE06": 0.98, "HSE06": 0.977, "PBEsol in Quantum ESPRESSO": 0.985, "spread_as_percent_of_the_main_value": 24}, "the_compound's_usual_phase": "rock salt (Fm-3m)", "the_film's_energy_over_that_phase's_crystal_meV_per_cation": {"r²SCAN+rVV10": 349.8, "r²SCAN": 299.8, "PBEsol": 273.3, "LDA": 327.2, "one-shot HSE06": 268.0, "HSE06": 267.1}}, "r²SCAN+rVV10_stress": {"about": "The film's stress beyond its crystal's, as the mean of its two faces. It's positive where a face would shrink, and x is along the cell's first axis.", "surface_stress_N_per_m": {"xx": 3.51, "yy": 3.51, "xy": 0.0}}, "levels_eV": {"the_top's_vacuum_over_the_bottom's": {"r²SCAN+rVV10": 0.0, "r²SCAN": 0.0, "PBEsol": 0.0, "LDA": 0.0, "HSE06": 0.0}, "about_the_edges": "Against the vacuum beside each face. The film's own edges are its last filled and first empty levels, wherever in the film they lie. The crystal's edges are those of the bulk, placed by the mean potential at the middle layers' cations, so they leave out surface states and confinement.", "the_film's_own_edges": {"r²SCAN+rVV10": {"top": {"ionisation_energy": 5.47, "electron_affinity": 1.29}, "bottom": {"ionisation_energy": 5.47, "electron_affinity": 1.29}, "gap": 4.18}, "one-shot HSE06": {"top": {"ionisation_energy": 6.26, "electron_affinity": 1.24}, "bottom": {"ionisation_energy": 6.26, "electron_affinity": 1.24}, "gap": 5.02}, "HSE06": {"top": {"ionisation_energy": 6.1, "electron_affinity": 1.15}, "bottom": {"ionisation_energy": 6.1, "electron_affinity": 1.14}, "gap": 4.96}}, "the_crystal's_edges": {"r²SCAN+rVV10": {"top": {"ionisation_energy": 5.46, "electron_affinity": -0.29}, "bottom": {"ionisation_energy": 5.45, "electron_affinity": -0.29}, "gap": 5.75}, "one-shot HSE06": {"top": {"ionisation_energy": 6.24, "electron_affinity": -0.36}, "bottom": {"ionisation_energy": 6.23, "electron_affinity": -0.36}, "gap": 6.6}, "HSE06": {"top": {"ionisation_energy": 6.06, "electron_affinity": -0.57}, "bottom": {"ionisation_energy": 6.06, "electron_affinity": -0.57}, "gap": 6.63}}}, "r²SCAN+rVV10_structure": {"about": "Coordinations are Hoppe's effective ones, with their weighted bond lengths. An anion's charge is Bader's, with its hydrogens'. A face's anions are those down to 1.2 Å under its outer layer of cations.", "space_group_within_0.05_A": "P4/nmm", "its_cut_leaves_two_like_faces": true, "the_crystal": {"coordination": 6.0, "bond_A": 2.093, "bader_charge_e": 1.67, "anions": ["1 O on 6 cations at 2.09 Å, -1.67 e"]}, "layers_of_cations_from_the_top": {"coordination": [5.0, 6.0, 6.0, 5.0], "bond_A": [2.091, 2.097, 2.097, 2.091], "bader_charge_e": [1.68, 1.67, 1.67, 1.68]}, "spacings_between_them_A": [2.07, 2.103, 2.07], "their_changes_from_the_crystal's_percent": [-1.1, 0.5, -1.1], "each_face's_anions_and_any_foreign_ones_inside": {"top": ["1 O on 5 cations at 2.10 Å, -1.68 e"], "bottom": ["1 O on 5 cations at 2.10 Å, -1.68 e"]}, "cell_A": [[2.961, 0.0, 0.0], [0.0, 2.961, 0.0], [0.0, 0.0, 20.3]], "fractional_positions": {"O": "0.4943 0.5034 0.6559; 0.9944 0.0035 0.5514; 0.4946 0.5037 0.4486; 0.9947 0.0037 0.3441", "Mg": "0.9943 0.0035 0.6537; 0.4945 0.5035 0.5518; 0.9946 0.0037 0.4482; 0.4947 0.5037 0.3462"}}, "run_times": ["a search of the faces with the learned potential PET-MAD, 2 runs (8 atoms): 60 to 88 s each on 16 vCPUs (AMD EPYC, Intel Xeon).", "a film's PBEsol single point in Quantum ESPRESSO (8 atoms): 47 s on 8 vCPUs (AMD EPYC).", "a crystal's PBEsol single point in Quantum ESPRESSO (2 atoms): 14 s on 8 vCPUs (AMD EPYC)."]}